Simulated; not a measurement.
{"material": "amorphous SiO₂/largely crystalline HfO₂ with an oxide layer of 50% Nd and 50% U, at 3.6×10¹⁴ cations/cm²", "family": "thinner and thicker dipole layers between amorphous silica and largely crystalline hafnia", "design": {"dopant": "U", "codopant": "Nd", "share": 50, "cations": 4}, "added_cations_1e14_per_cm2": {"Nd": 1.81, "U": 1.81}, "method": "Learned potentials made this structure. NEP89 quenched the two films, and PET-MAD relaxed them, and then, with every mass set to 25 u, melted the middle of the stack at 5000 K, held it at 3200 K for 4.5 ps, cooled it to 1400 K in 9 ps and then to 100 K, and relaxed it. r²SCAN in our DFT code at 500 eV (PAW, Γ point, dipole correction) then relaxed it for up to 12 steps, towards 0.12 eV/Å. Atoms tagged 0 stayed where the potentials put them, and those tagged 2 moved as one body. The undoped stacks' and crystalline oxides' values were calculated beforehand in our DFT code, with the same PAW files. A threshold shift is the vacuum step of a blank, which is the same stack with a layer of HfO₂, less this stack's. The learned potential is poor for open 4f shells, so it melted La in place of Nd, and only the DFT relaxation tells the two apart. There Nd is trivalent, with its 4f electrons held in the core, so their levels are left out of the gap. The blank's layer has as many cations as this one. What HSE06 adds to the blank is taken from a blank with eight. No cell was tested for whether bonds still join the silica to the hafnia.", "check_against_measurements": "At this dose the method failed its check. With La, Al and Y, mean shifts from the blank were 0.165 V off, where predicting no shift gives 0.166, though the three came out in the measured order. From the stack with no layer, which wasn't the check's zero, they were 0.05 V off. The measured values were interpolated or scaled from other doses, and the other elements and quantities are unchecked at this one. No measured shift was compared for Nd. No measured shift was compared for U.", "limits": "There is no silicon channel, gate metal or fixed charge, and the layer was put at the interface by hand. The potentials have no explicit long-range electrostatics. PET-MAD's energies favour large dipoles more than r²SCAN's do, so it probably exaggerates differences between layers. The slab's free faces can set its gap. The melt's height is fixed by an assumed volume for each oxide, which the added thickness mostly repeats.", "note": "This is one small glass. Its step scatters from glass to glass by 0.6 to 1.2 V, depending on the layer, so only the mean of many is a prediction. A state's shares are as our DFT code divides it among the atoms, and another division would give other shares.", "caution": "Some of these results are doubtful; see the notes after them.", "zero_of_the_shifts": "The blank only adds HfO₂ to HfO₂, which should shift nothing, yet its vacuum step lies 0.21 ± 0.05 V from that of the stack with no layer, for an unknown cause. So the zero of these shifts is unsure by about that much, and those from the blank were mostly more negative than the measured ones.", "threshold_shift_of_all_cells_V": {"mean": -0.228, "standard_error": 0.063, "cells": 125, "mean_from_the_stack_with_no_layer": -0.016}, "r2SCAN": {"vacuum_step_hafnia_less_silica_eV": -1.998, "slab_gap_eV": 1.571, "highest_filled_state_shares": {"O": 0.77, "Si": 0.02, "Hf": 0.01, "Nd": 0.0, "U": 0.2}, "lowest_empty_state_shares": {"O": 0.1, "Si": 0.0, "Hf": 0.0, "Nd": 0.0, "U": 0.89}, "threshold_shift_V": 0.383, "largest_force_left_eV_per_angstrom": 0.065, "dopants": {"Nd": {"effective_coordination_number": 5.1, "oxygen_bond_angstrom": 2.42, "share_of_its_oxygens_on_Si": 0.33, "share_of_its_oxygens_on_Hf": 0.67}, "U": {"effective_coordination_number": 4.3, "oxygen_bond_angstrom": 1.99, "share_of_its_oxygens_on_Si": 0.6, "share_of_its_oxygens_on_Hf": 0.2}}, "Si_O_Si_bridges": 42, "oxygens_on_one_Si": 12, "O_O_bonds": 0}, "structure_from_the_learned_potentials": {"cell_angstrom": [10.5, 10.5, 28.0], "elements": "O O Si O O O O Si O O O Si O O O Si O Si Si O O O O O O O Si O Si Si O O O Si O O Si O Si O Si O O O O Si O O Si O Si O O O O Si O O Si O O Si Si O O Si Si O Si Si O O O O Hf O O O O O O O O O Hf Hf O Hf Hf O O Hf O Hf O O O Hf O Hf Hf O O O O O O Hf Hf O O O Hf Hf O O Hf O Hf O O Hf O O O Hf O O O O Hf Hf O Hf O O O Hf O O O O Hf Hf O O Nd O O O O Nd O O U O U", "tags": "1000100110000110010010110010011010101111100110011111001110000100111100112212111222122212111221121121212122212211121212112222122111122211211121211111111111111", "positions_angstrom": [[6.317, 9.46, 9.716], [10.329, 9.98, 5.397], [3.38, 1.358, 6.1], [6.757, 5.049, 8.294], [0.748, 9.623, 9.908], [6.169, 8.656, 5.597], [4.841, 9.188, 7.779], [3.4, 8.44, 11.484], [5.595, 6.395, 13.217], [3.032, 5.545, 5.172], [8.821, 7.913, 5.473], [7.364, 7.682, 6.14], [7.902, 3.769, 6.325], [8.206, 7.766, 10.347], [3.885, 4.439, 12.509], [0.332, 0.782, 6.216], [10.494, 8.426, 7.505], [3.653, 2.255, 9.12], [10.331, 9.633, 8.595], [9.469, 2.91, 8.321], [10.437, 3.19, 11.029], [4.723, 3.605, 8.921], [5.612, 5.41, 10.68], [4.475, 0.912, 9.748], [10.488, 4.592, 6.617], [1.016, 7.548, 5.206], [0.418, 3.168, 9.494], [3.54, 8.05, 5.834], [9.413, 3.357, 6.761], [4.77, 5.783, 12.013], [9.478, 3.232, 15.065], [0.295, 0.471, 7.819], [2.04, 2.503, 9.544], [10.304, 8.426, 5.875], [3.619, 6.86, 11.641], [1.853, 0.997, 5.78], [0.761, 9.777, 11.528], [7.485, 8.763, 12.786], [4.432, 0.195, 13.176], [8.359, 4.402, 12.351], [4.553, 3.036, 13.06], [9.912, 2.078, 5.893], [6.963, 6.157, 5.837], [7.012, 3.235, 10.349], [0.827, 4.692, 9.082], [3.625, 4.202, 5.938], [1.872, 6.428, 7.337], [1.885, 8.682, 11.983], [7.621, 8.68, 9.134], [3.662, 8.918, 9.973], [6.045, 4.316, 9.565], [1.336, 3.034, 13.719], [3.558, 1.579, 7.707], [3.666, 2.724, 5.249], [5.665, 0.522, 14.208], [4.797, 9.847, 9.278], [4.475, 9.351, 12.324], [4.324, 0.111, 5.633], [2.386, 6.914, 5.854], [5.187, 4.408, 6.306], [7.48, 7.823, 7.74], [8.64, 8.2, 11.858], [4.714, 9.126, 6.178], [2.556, 3.998, 7.162], [9.735, 9.448, 11.961], [9.63, 6.674, 14.087], [7.432, 3.094, 11.918], [4.125, 1.605, 12.368], [6.7, 4.818, 6.683], [1.29, 4.928, 7.573], [9.476, 6.967, 12.493], [8.758, 9.812, 8.907], [6.304, 5.683, 22.764], [1.054, 8.437, 21.003], [9.52, 3.388, 17.148], [1.046, 5.709, 20.812], [1.252, 7.076, 16.905], [2.443, 1.768, 16.089], [8.185, 4.826, 17.033], [4.558, 8.439, 20.991], [4.557, 0.464, 20.806], [6.304, 0.433, 22.759], [8.382, 1.929, 12.53], [2.802, 5.684, 22.758], [9.807, 9.557, 21.301], [8.052, 1.72, 22.396], [2.837, 1.623, 19.017], [8.053, 6.969, 22.393], [1.185, 0.376, 18.719], [6.31, 10.008, 19.11], [0.335, 5.544, 14.094], [4.554, 1.722, 22.39], [4.553, 3.188, 21.001], [4.505, 0.39, 18.712], [5.02, 1.872, 17.493], [9.804, 8.122, 22.828], [6.283, 4.549, 19.234], [8.111, 0.232, 18.535], [6.302, 8.124, 22.815], [4.585, 5.522, 18.564], [4.554, 6.974, 22.385], [3.096, 6.937, 18.659], [6.302, 2.874, 22.825], [4.142, 2.944, 14.602], [1.05, 3.185, 21.0], [9.801, 5.68, 22.764], [8.06, 8.434, 21.003], [1.465, 1.075, 14.23], [9.799, 4.304, 21.293], [9.801, 2.872, 22.821], [4.174, 9.96, 16.912], [6.142, 6.674, 17.835], [7.862, 5.812, 18.628], [2.8, 4.305, 21.293], [9.886, 9.912, 19.14], [2.807, 8.123, 22.814], [0.965, 5.843, 18.575], [9.807, 0.431, 22.772], [4.385, 1.222, 15.753], [1.232, 9.62, 17.091], [2.801, 2.873, 22.82], [2.807, 9.556, 21.289], [8.06, 0.458, 20.815], [4.555, 5.709, 20.808], [8.503, 9.735, 16.859], [1.052, 1.72, 22.392], [2.808, 0.432, 22.757], [8.27, 1.999, 17.822], [1.189, 0.634, 12.271], [6.685, 8.404, 15.374], [10.078, 8.466, 16.881], [6.304, 4.305, 21.295], [8.05, 3.18, 21.001], [1.051, 6.971, 22.392], [9.818, 4.568, 19.087], [0.986, 4.452, 17.033], [8.051, 5.708, 20.811], [2.417, 3.06, 17.702], [2.607, 4.479, 19.224], [2.857, 9.601, 19.137], [1.049, 0.462, 20.811], [9.583, 7.084, 18.308], [6.31, 9.557, 21.29], [2.928, 8.285, 17.207], [6.121, 3.208, 12.825], [8.244, 6.106, 14.666], [8.145, 10.336, 14.212], [0.514, 2.077, 17.961], [10.281, 0.475, 14.788], [5.706, 4.951, 15.417], [9.937, 8.034, 14.946], [2.68, 5.263, 15.079], [3.847, 7.161, 15.808], [3.227, 0.031, 14.287], [6.245, 6.646, 15.305], [3.741, 4.486, 17.024], [9.992, 3.565, 13.14]]}, "structure_after_r2SCAN": {"cell_angstrom": [10.5, 10.5, 28.0], "elements": "O O Si O O O O Si O O O Si O O O Si O Si Si O O O O O O O Si O Si Si O O O Si O O Si O Si O Si O O O O Si O O Si O Si O O O O Si O O Si O O Si Si O O Si Si O Si Si O O O O Hf O O O O O O O O O Hf Hf O Hf Hf O O Hf O Hf O O O Hf O Hf Hf O O O O O O Hf Hf O O O Hf Hf O O Hf O Hf O O Hf O O O Hf O O O O Hf Hf O Hf O O O Hf O O O O Hf Hf O O Nd O O O O Nd O O U O U", "tags": "1000100110000110010010110010011010101111100110011111001110000100111100112212111222122212111221121121212122212211121212112222122111122211211121211111111111111", "positions_angstrom": [[6.308, 9.46, 9.723], [10.329, 9.98, 5.397], [3.38, 1.358, 6.1], [6.757, 5.049, 8.294], [0.769, 9.56, 9.878], [6.169, 8.656, 5.597], [4.841, 9.188, 7.779], [3.335, 8.172, 11.351], [5.177, 6.198, 13.21], [3.032, 5.545, 5.172], [8.821, 7.913, 5.473], [7.364, 7.682, 6.14], [7.902, 3.769, 6.325], [8.085, 7.63, 10.299], [3.78, 4.088, 12.399], [0.332, 0.782, 6.216], [10.494, 8.426, 7.505], [3.649, 2.251, 9.115], [10.331, 9.633, 8.595], [9.469, 2.91, 8.321], [10.398, 3.069, 11.003], [4.723, 3.605, 8.921], [5.674, 5.209, 10.767], [4.469, 0.902, 9.737], [10.488, 4.592, 6.617], [1.016, 7.548, 5.206], [0.411, 3.147, 9.473], [3.54, 8.05, 5.834], [9.413, 3.357, 6.761], [4.582, 5.514, 11.912], [9.198, 2.699, 14.982], [0.295, 0.471, 7.819], [2.042, 2.499, 9.544], [10.304, 8.426, 5.875], [3.503, 6.562, 11.311], [1.853, 0.997, 5.78], [0.701, 9.517, 11.489], [7.364, 8.598, 12.734], [4.28, -0.194, 13.152], [8.187, 4.113, 12.387], [4.424, 2.641, 12.936], [9.912, 2.078, 5.893], [6.963, 6.157, 5.837], [7.02, 3.076, 10.226], [0.823, 4.679, 9.086], [3.625, 4.202, 5.938], [1.872, 6.428, 7.337], [1.83, 8.407, 11.883], [7.599, 8.654, 9.139], [3.647, 8.875, 9.943], [6.081, 4.237, 9.535], [1.155, 2.712, 13.772], [3.558, 1.579, 7.707], [3.666, 2.724, 5.249], [5.494, 0.158, 14.214], [4.786, 9.832, 9.279], [4.393, 8.945, 12.34], [4.324, 0.111, 5.633], [2.386, 6.914, 5.854], [5.187, 4.408, 6.306], [7.48, 7.823, 7.74], [8.51, 7.984, 11.825], [4.714, 9.126, 6.178], [2.556, 3.998, 7.162], [9.712, 9.09, 11.894], [9.225, 6.3, 14.068], [7.328, 2.812, 11.796], [3.979, 1.194, 12.309], [6.7, 4.818, 6.683], [1.29, 4.928, 7.573], [9.157, 6.663, 12.494], [8.767, 9.769, 8.969], [5.959, 5.117, 22.7], [0.709, 7.871, 20.94], [9.192, 2.859, 17.04], [0.701, 5.143, 20.748], [0.86, 6.639, 16.99], [2.259, 1.409, 16.017], [7.839, 4.264, 16.951], [4.213, 7.873, 20.928], [4.212, -0.102, 20.743], [5.96, -0.133, 22.696], [8.326, 1.664, 12.368], [2.457, 5.118, 22.694], [9.462, 8.991, 21.237], [7.708, 1.154, 22.333], [2.544, 1.084, 18.888], [7.708, 6.403, 22.33], [0.864, -0.146, 18.661], [5.975, 9.41, 19.066], [-0.101, 5.126, 14.073], [4.209, 1.156, 22.327], [4.208, 2.622, 20.938], [4.202, -0.167, 18.638], [4.973, 1.219, 17.461], [9.459, 7.556, 22.765], [5.938, 3.994, 19.17], [7.75, -0.281, 18.492], [5.957, 7.558, 22.752], [4.255, 4.994, 18.511], [4.209, 6.408, 22.322], [2.816, 6.418, 18.582], [5.957, 2.308, 22.761], [3.986, 2.535, 14.482], [0.705, 2.619, 20.937], [9.456, 5.114, 22.7], [7.715, 7.868, 20.94], [1.262, 0.697, 14.235], [9.454, 3.738, 21.23], [9.456, 2.306, 22.758], [3.775, 9.498, 16.828], [5.812, 6.142, 17.769], [7.518, 5.227, 18.558], [2.456, 3.739, 21.23], [9.542, 9.356, 19.043], [2.462, 7.558, 22.751], [0.574, 5.324, 18.537], [9.462, -0.134, 22.709], [4.185, 0.79, 15.73], [0.895, 9.161, 17.02], [2.457, 2.307, 22.757], [2.462, 8.99, 21.226], [7.715, -0.108, 20.752], [4.21, 5.143, 20.745], [8.146, 9.261, 16.805], [0.707, 1.154, 22.329], [2.464, -0.134, 22.694], [7.973, 1.468, 17.762], [1.057, 0.369, 12.276], [6.268, 8.116, 15.315], [9.733, 7.982, 16.936], [5.959, 3.739, 21.232], [7.706, 2.615, 20.937], [0.706, 6.405, 22.329], [9.459, 4.015, 19.028], [0.629, 3.974, 16.992], [7.706, 5.142, 20.748], [2.011, 2.58, 17.677], [2.274, 3.964, 19.169], [2.508, 9.051, 19.078], [0.705, -0.104, 20.748], [9.182, 6.544, 18.294], [5.966, 8.991, 21.226], [2.564, 7.789, 17.165], [5.985, 2.788, 12.66], [7.81, 5.798, 14.653], [7.899, 9.889, 14.399], [0.189, 1.543, 17.88], [10.087, 0.043, 14.743], [5.225, 4.637, 15.272], [9.569, 7.618, 14.987], [2.697, 4.592, 14.971], [3.48, 6.676, 15.751], [3.046, -0.35, 14.232], [5.821, 6.348, 15.272], [3.468, 3.88, 16.99], [9.826, 3.224, 13.105]]}, "notes_on_the_results": {"known_limit": "Where our DFT code holds a lanthanide's 4f shell in the core, it uses pslibrary's PAW files with an added f projector. That projector was set by agreement with VASP, so a repeat in VASP isn't wholly independent. "}, "run_times": ["melt and quench of 2 cells with the learned potential PET-MAD, 64 runs (157 atoms): 1,991 to 5,179 s each on 4 vCPUs (AMD EPYC, Intel Xeon).", "r²SCAN relaxation in our DFT code, 126 runs (157 atoms): 367 to 2,082 s each on 16 vCPUs (AMD EPYC, Intel Xeon).", "HSE06 single point in our DFT code, 4 runs (157 atoms): 545 to 947 s each on 16 vCPUs (AMD EPYC)."]}